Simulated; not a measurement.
{"formula": "PbVOF5", "space_group": "Pbcm", "property": "spin–orbit splittings at the band edges", "method": {"name": "r²SCAN with spin–orbit coupling", "program": "dft", "known_error": "In our tests on 11 semiconductors with no atom heavier than tellurium, r²SCAN's split-off energies were typically 5% under the measured ones (in Carrier and Wei, arXiv:cond-mat/0403409), while its gaps are usually too narrow, and its spin splittings have had only one test against measurement (Sakano et al., arXiv:1205.3005)."}, "notes": ["The bands, and so the gap, were made self-consistent with spin–orbit coupling, with no atom moved.", "The crystal has an inversion, which with time reversal keeps every level twofold, so no band's spins are split.", "The remaining notes are on the crystal's structure and ground state.", "In our tests on thirteen oxides of pentavalent V, the gap in r²SCAN was from 13% narrower than the measured one to 30% wider, and more often wider."], "values": {"r²SCAN_gap_without_the_coupling_eV": 2.35, "r²SCAN_gap_with_the_coupling_eV": 2.34, "valence_top_at": "Γ", "conduction_bottom_at": "Γ", "valence_spin_splitting_meV": 0, "valence_spin_splitting_coefficient_α_eV_Å": 0, "conduction_spin_splitting_meV": 0, "conduction_spin_splitting_coefficient_α_eV_Å": 0}, "structure": {"cell": {"a": 4.858, "b": 9.795, "c": 9.361}, "sites": [["Pb", "4c", 0.029, 0.25, 0], ["V", "4d", 0.4043, 0.5485, 0.25], ["O", "4d", 0.3486, 0.9459, 0.25], ["F", "4d", 0.0581, 0.6857, 0.25], ["F", "8e", 0.1915, 0.0314, 0.6106], ["F", "8e", 0.479, 0.1695, 0.1128]], "relaxed_in": "r²SCAN", "starting_structure": "a calculated one from the Materials Project"}, "ground_state": {"method": "r²SCAN", "program": "dft", "energy_above_hull_meV_per_atom": 0, "magnetic_order": "none"}, "notes_on_the_results": {"notes": ["Without the coupling, neither edge is a threefold level that lies clear of the other bands, so no split-off energy is given."]}, "run_times": {"this_property": ["r²SCAN+SOC single point with band energies (32 atoms, 24 k-points, with a search for the band edges over many further k-points): 27 s on 16 vCPUs (AMD EPYC)."]}}